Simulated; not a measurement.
{"material": "amorphous Lu₀.₅Zr₀.₅O₁.₅N₀.₁₇ on Ge", "family": "amorphous insulators on silicon, germanium and other cubic channels", "design": {"channel": "Ge", "host": "Zr", "guest": "Lu", "share": 0.5, "nitrogen": 0.1}, "what": "one periodic stack of amorphous Lu₀.₅Zr₀.₅O₁.₅N₀.₁₇ and Ge(001), with two interfaces", "formula": "Lu23Zr23Ge88N9O83", "method": "A stack is periodic, with two abrupt interfaces on Ge(001), and has no native oxide, interlayer, hydrogen or fixed charge. The insulator has just enough extra anions to take the electrons of the faces' cut bonds. The insulator was melted and quenched between the faces by the learned potential PET-MAD, with every mass set to 25 u, under restraints that keep the channel whole, its back bonds free of anions, the anions apart and the film unpolarised. Then r²SCAN relaxed it for up to about eight steps at one k-point, with the channel's inner planes held, and lined up the two sides by the potentials at their atoms. The insulator's edges are medians over 6 cells of the glass alone, which PET-MAD quenched and r²SCAN relaxed. They are from PBE0 with 1/ε∞ of exact exchange, in one snapshot of PET-MAD's zero-point and 300 K vibrations. The channel's edges are HSE06's at r²SCAN's lattice, with the valence edge raised as spin–orbit coupling raises r²SCAN's. The code is our DFT code, but for the channel's lattice and spin–orbit shift and the glass's ε∞, which are VASP's.", "check_against_measurements": {"summary": "This method failed its check, against internal photoemission from one group on 12 channels and photoemission from seven groups on silicon. Between channels, a change in the insulator's conduction edge over the channel's valence edge was 0.68 eV off (root mean square), where 0.5 was allowed and predicting no change gives 0.70. A change of insulator was 0.69 eV off for electrons, against 0.64, and 0.87 for holes, against 0.92. Without silica, both were about twice as far off as predicting no change. Against internal photoemission, the conduction edges of insulators other than silica lay 0.5 eV too low on silicon, on average, and 0.5 eV too high on germanium. Barriers for holes were 0.7 eV too high on average, and Al₂O₃'s and HfO₂'s on silicon 0.9 to 2.3 eV too high. Nine of the alloy channels weren't compared, SiGe among them. The channel's gap, which the barrier for electrons subtracts, is unchecked, as are the density, the permittivity and the bonds.", "properties": {}}, "caveats": ["The potential feels no long-range field, and it sets where the ions near the interface end up, and so the interface's dipole. Melting eight pairs again in r²SCAN moved their mean barriers by up to 0.7 eV, and the standard errors leave that out.", "A stack has a gap if r²SCAN gives it over 0.3 eV at its one k-point. The others are averaged in, and the mean is unsound if they are the majority.", "By our own rule, a cell is partly crystallised if its cations' strongest Bragg peak is over half a perfect crystal's. Glassy ones have 0.15 to 0.4 of it, and some lie between.", "The hybrid's gaps of these glasses can miss those of real films by about 2 eV either way. Silica's is 9.9 eV against a measured 8.9 (Afanas'ev and Stesmans, 2000)."], "this_stack": {"electron_barrier_ev": 2.022, "hole_barrier_ev": 2.182, "r2scan_gap_at_one_k_point_ev": 0.784}, "mean_of_all_stacks": {"electron_barrier_ev": 2.178, "hole_barrier_ev": 2.026, "percent_with_a_gap": 70.0}, "partly_crystallised": false, "strongest_bragg_peak_of_the_cations": 0.289, "mean_atom_of_the_channel_faces": {"bonds_to_insulator_anions": 2.0, "bonds_to_insulator_cations": 0.0, "bonds_along_the_face": 0.0, "share_with_under_four_bonds": 0.0}, "largest_force_left_ev_angstrom": 0.09, "quench_ps": 13.8, "structure_from_learned_potential": {"lattice_angstrom": [[11.361, 0.0, 0.0], [0.0, 11.361, 0.0], [0.0, 0.0, 30.907]], "sites_fractional": [["Ge", 0.9569, 0.9618, 0.4664], ["Ge", 0.2551, 0.2688, 0.4497], ["Ge", 0.0388, 0.5309, 0.4564], ["Ge", 0.2352, 0.7715, 0.4648], ["Ge", 0.539, 0.0228, 0.4645], ["Ge", 0.7515, 0.232, 0.466], ["Ge", 0.4766, 0.4747, 0.4541], ["Ge", 0.7483, 0.7655, 0.4697], ["Ge", 0.1269, 0.3886, 0.4049], ["Ge", 0.3824, 0.1184, 0.4163], ["Ge", 0.108, 0.8747, 0.4145], ["Ge", 0.3744, 0.643, 0.4171], ["Ge", 0.6303, 0.3633, 0.4159], ["Ge", 0.8769, 0.1181, 0.4168], ["Ge", 0.6339, 0.8778, 0.4153], ["Ge", 0.8668, 0.6279, 0.421], ["Ge", 0.9973, 0.2482, 0.3685], ["Ge", 0.2461, 0.9981, 0.3703], ["Ge", 0.9918, 0.7452, 0.369], ["Ge", 0.2607, 0.5136, 0.366], ["Ge", 0.5013, 0.2455, 0.3683], ["Ge", 0.7533, 0.0024, 0.3679], ["Ge", 0.504, 0.7552, 0.3695], ["Ge", 0.7498, 0.4991, 0.3711], ["Ge", 0.125, 0.125, 0.3216], ["Ge", 0.375, 0.375, 0.3216], ["Ge", 0.125, 0.625, 0.3216], ["Ge", 0.375, 0.875, 0.3216], ["Ge", 0.625, 0.125, 0.3216], ["Ge", 0.875, 0.375, 0.3216], ["Ge", 0.625, 0.625, 0.3216], ["Ge", 0.875, 0.875, 0.3216], ["Ge", 0.0, 0.0, 0.2757], ["Ge", 0.25, 0.25, 0.2757], ["Ge", 0.0, 0.5, 0.2757], ["Ge", 0.25, 0.75, 0.2757], ["Ge", 0.5, 0.0, 0.2757], ["Ge", 0.75, 0.25, 0.2757], ["Ge", 0.5, 0.5, 0.2757], ["Ge", 0.75, 0.75, 0.2757], ["Ge", 0.125, 0.375, 0.2297], ["Ge", 0.375, 0.125, 0.2297], ["Ge", 0.125, 0.875, 0.2297], ["Ge", 0.375, 0.625, 0.2297], ["Ge", 0.625, 0.375, 0.2297], ["Ge", 0.875, 0.125, 0.2297], ["Ge", 0.625, 0.875, 0.2297], ["Ge", 0.875, 0.625, 0.2297], ["Ge", 0.0, 0.25, 0.1838], ["Ge", 0.25, 0.0, 0.1838], ["Ge", 0.0, 0.75, 0.1838], ["Ge", 0.25, 0.5, 0.1838], ["Ge", 0.5, 0.25, 0.1838], ["Ge", 0.75, 0.0, 0.1838], ["Ge", 0.5, 0.75, 0.1838], ["Ge", 0.75, 0.5, 0.1838], ["Ge", 0.125, 0.125, 0.1378], ["Ge", 0.375, 0.375, 0.1378], ["Ge", 0.125, 0.625, 0.1378], ["Ge", 0.375, 0.875, 0.1378], ["Ge", 0.625, 0.125, 0.1378], ["Ge", 0.875, 0.375, 0.1378], ["Ge", 0.625, 0.625, 0.1378], ["Ge", 0.875, 0.875, 0.1378], ["Ge", 0.0031, 0.9992, 0.0921], ["Ge", 0.251, 0.2463, 0.0893], ["Ge", 0.0002, 0.5042, 0.0916], ["Ge", 0.2515, 0.7445, 0.092], ["Ge", 0.5055, 0.0018, 0.0889], ["Ge", 0.7515, 0.2446, 0.0925], ["Ge", 0.4959, 0.5039, 0.0924], ["Ge", 0.7485, 0.7546, 0.0882], ["Ge", 0.1186, 0.374, 0.0464], ["Ge", 0.3799, 0.1228, 0.0408], ["Ge", 0.1334, 0.8762, 0.0481], ["Ge", 0.3728, 0.6233, 0.0434], ["Ge", 0.6226, 0.3739, 0.0511], ["Ge", 0.8764, 0.1193, 0.046], ["Ge", 0.635, 0.8889, 0.0384], ["Ge", 0.8861, 0.6348, 0.0433], ["Ge", 0.9799, 0.2615, 0.001], ["Ge", 0.2825, 0.9606, 0.0002], ["Ge", 0.997, 0.7817, 0.9968], ["Ge", 0.2485, 0.4846, 0.9983], ["Ge", 0.4863, 0.2805, 0.9986], ["Ge", 0.778, 0.0115, 0.9874], ["Ge", 0.4837, 0.7695, 0.0004], ["Ge", 0.7736, 0.4751, 0.0096], ["N", 0.3707, 0.8526, 0.9724], ["O", 0.5449, 0.7542, 0.7853], ["Lu", 0.2929, 0.8005, 0.5724], ["Lu", 0.434, 0.8583, 0.9007], ["O", 0.3685, 0.3829, 0.9824], ["Zr", 0.1733, 0.5828, 0.7506], ["Zr", 0.7306, 0.0287, 0.6543], ["O", 0.9317, 0.3094, 0.5948], ["O", 0.8549, 0.354, 0.9825], ["Zr", 0.2132, 0.053, 0.5223], ["Zr", 0.4708, 0.9289, 0.6431], ["Zr", 0.836, 0.1195, 0.8759], ["O", 0.6771, 0.1898, 0.7511], ["Lu", 0.9343, 0.8938, 0.5652], ["N", 0.3043, 0.8115, 0.851], ["Zr", 0.6362, 0.8557, 0.5612], ["Lu", 0.9251, 0.859, 0.9044], ["O", 0.5496, 0.3181, 0.6894], ["O", 0.6028, 0.0109, 0.5961], ["O", 0.5112, 0.4832, 0.8026], ["O", 0.8978, 0.455, 0.7946], ["O", 0.3577, 0.5852, 0.7495], ["O", 0.7673, 0.8404, 0.7734], ["O", 0.1686, 0.6161, 0.8124], ["O", 0.7915, 0.9594, 0.8469], ["O", 0.3424, 0.3903, 0.4756], ["Zr", 0.5075, 0.1238, 0.8629], ["O", 0.7823, 0.7861, 0.5918], ["O", 0.5663, 0.6517, 0.6941], ["O", 0.1247, 0.4171, 0.7375], ["Lu", 0.1745, 0.6552, 0.892], ["Zr", 0.7163, 0.3256, 0.9219], ["O", 0.3346, 0.5489, 0.8789], ["O", 0.3584, 0.0125, 0.5912], ["O", 0.2661, 0.6412, 0.6178], ["O", 0.5452, 0.5049, 0.503], ["O", 0.4211, 0.2769, 0.858], ["Lu", 0.4048, 0.6281, 0.8221], ["Zr", 0.156, 0.9009, 0.8244], ["O", 0.0419, 0.787, 0.8571], ["O", 0.0929, 0.81, 0.5851], ["O", 0.604, 0.2596, 0.5741], ["O", 0.1374, 0.1273, 0.5761], ["O", 0.4307, 0.8557, 0.7077], ["O", 0.3795, 0.4739, 0.6706], ["O", 0.9925, 0.0363, 0.8942], ["Zr", 0.1487, 0.112, 0.9121], ["O", 0.3644, 0.1468, 0.5165], ["O", 0.7676, 0.6381, 0.8187], ["O", 0.5514, 0.6954, 0.8665], ["N", 0.3721, 0.3007, 0.7513], ["O", 0.1542, 0.2025, 0.4872], ["Zr", 0.4838, 0.4483, 0.7377], ["O", 0.0954, 0.3312, 0.8331], ["O", 0.1511, 0.6333, 0.4794], ["O", 0.6299, 0.1435, 0.4864], ["O", 0.0242, 0.0144, 0.5152], ["Lu", 0.3669, 0.3872, 0.9089], ["Zr", 0.9323, 0.8374, 0.7312], ["O", 0.995, 0.6624, 0.7503], ["N", 0.8499, 0.8677, 0.4971], ["O", 0.1332, 0.19, 0.7662], ["O", 0.6604, 0.4586, 0.8832], ["O", 0.874, 0.3005, 0.8924], ["O", 0.009, 0.9117, 0.7799], ["O", 0.7057, 0.5018, 0.959], ["Zr", 0.6274, 0.8033, 0.7275], ["O", 0.296, 0.8494, 0.6449], ["N", 0.5029, 0.7768, 0.5928], ["O", 0.2534, 0.9097, 0.7683], ["O", 0.641, 0.8629, 0.6627], ["O", 0.0511, 0.4467, 0.5038], ["Zr", 0.4889, 0.1282, 0.56], ["Zr", 0.9881, 0.298, 0.7831], ["Zr", 0.2457, 0.4614, 0.6249], ["O", 0.8264, 0.9857, 0.7087], ["O", 0.5492, 0.07, 0.6721], ["Lu", 0.382, 0.6732, 0.6785], ["O", 0.5485, 0.7123, 0.952], ["Zr", 0.5075, 0.6013, 0.555], ["O", 0.7717, 0.7497, 0.8946], ["O", 0.5891, 0.9744, 0.7551], ["O", 0.4122, 0.0465, 0.906], ["N", 0.2558, 0.8816, 0.5063], ["Lu", 0.0375, 0.2865, 0.539], ["O", 0.0841, 0.5294, 0.648], ["O", 0.0585, 0.8725, 0.6858], ["O", 0.9088, 0.3205, 0.7187], ["O", 0.0486, 0.2328, 0.951], ["O", 0.1911, 0.5003, 0.9452], ["O", 0.6446, 0.7283, 0.5126], ["O", 0.6117, 0.5352, 0.6033], ["Lu", 0.1081, 0.7165, 0.644], ["O", 0.1733, 0.2996, 0.6544], ["O", 0.1932, 0.0626, 0.8493], ["Lu", 0.4334, 0.9098, 0.7927], ["Zr", 0.6859, 0.803, 0.8326], ["O", 0.7517, 0.2077, 0.651], ["Lu", 0.7069, 0.6586, 0.6427], ["O", 0.1882, 0.0116, 0.9594], ["Lu", 0.2484, 0.499, 0.523], ["O", 0.7961, 0.7206, 0.704], ["O", 0.5435, 0.2872, 0.9447], ["Lu", 0.4981, 0.1455, 0.733], ["N", 0.275, 0.0883, 0.688], ["Lu", 0.7842, 0.2092, 0.5799], ["Lu", 0.9634, 0.6227, 0.8235], ["O", 0.3916, 0.2387, 0.607], ["Lu", 0.2647, 0.2273, 0.8211], ["O", 0.8385, 0.0316, 0.5998], ["Lu", 0.8432, 0.5477, 0.7304], ["O", 0.8845, 0.8868, 0.9756], ["O", 0.5295, 0.967, 0.5183], ["O", 0.8209, 0.4951, 0.6647], ["O", 0.6702, 0.2081, 0.8692], ["O", 0.5526, 0.9314, 0.8499], ["Zr", 0.2325, 0.9148, 0.7038], ["O", 0.221, 0.2716, 0.8982], ["O", 0.0197, 0.5521, 0.8822], ["Zr", 0.7247, 0.3098, 0.7079], ["N", 0.7655, 0.0943, 0.9388], ["O", 0.1732, 0.3909, 0.5712], ["Zr", 0.6565, 0.6271, 0.912], ["Zr", 0.2244, 0.2635, 0.7194], ["Lu", 0.0512, 0.3781, 0.8984], ["Lu", 0.5203, 0.3748, 0.6222], ["O", 0.4247, 0.098, 0.8029], ["O", 0.2086, 0.7098, 0.7052], ["O", 0.3924, 0.4719, 0.5785], ["Lu", 0.9728, 0.382, 0.6546], ["N", 0.6786, 0.4545, 0.7432], ["O", 0.8404, 0.2513, 0.5131], ["O", 0.8823, 0.1717, 0.8088], ["Zr", 0.2542, 0.1492, 0.6246], ["Lu", 0.6952, 0.4656, 0.8135], ["O", 0.0521, 0.7534, 0.9444], ["O", 0.3468, 0.6572, 0.5311], ["Lu", 0.7727, 0.0377, 0.7749]]}, "structure_after_r2scan": {"lattice_angstrom": [[11.361, 0.0, 0.0], [0.0, 11.361, 0.0], [0.0, 0.0, 30.907]], "sites_fractional": [["Ge", 0.9535, 0.9654, 0.4645], ["Ge", 0.2512, 0.2687, 0.4504], ["Ge", 0.0316, 0.5302, 0.4535], ["Ge", 0.2285, 0.7709, 0.4642], ["Ge", 0.5307, 0.0272, 0.4629], ["Ge", 0.7436, 0.2346, 0.4631], ["Ge", 0.4706, 0.4789, 0.4552], ["Ge", 0.742, 0.7728, 0.4686], ["Ge", 0.1258, 0.3882, 0.4046], ["Ge", 0.3768, 0.1215, 0.4159], ["Ge", 0.1045, 0.8752, 0.4142], ["Ge", 0.3712, 0.6452, 0.4181], ["Ge", 0.6236, 0.3698, 0.4157], ["Ge", 0.8732, 0.1213, 0.416], ["Ge", 0.6281, 0.8819, 0.4147], ["Ge", 0.8601, 0.6303, 0.421], ["Ge", 0.997, 0.2482, 0.3675], ["Ge", 0.2441, 0.9973, 0.3697], ["Ge", 0.99, 0.7448, 0.3685], ["Ge", 0.2603, 0.5135, 0.3659], ["Ge", 0.5001, 0.2457, 0.368], ["Ge", 0.7521, 0.0024, 0.3671], ["Ge", 0.5022, 0.7543, 0.3689], ["Ge", 0.7483, 0.4998, 0.3701], ["Ge", 0.125, 0.125, 0.3216], ["Ge", 0.375, 0.375, 0.3216], ["Ge", 0.125, 0.625, 0.3216], ["Ge", 0.375, 0.875, 0.3216], ["Ge", 0.625, 0.125, 0.3216], ["Ge", 0.875, 0.375, 0.3216], ["Ge", 0.625, 0.625, 0.3216], ["Ge", 0.875, 0.875, 0.3216], ["Ge", 0.0, 0.0, 0.2757], ["Ge", 0.25, 0.25, 0.2757], ["Ge", 0.0, 0.5, 0.2757], ["Ge", 0.25, 0.75, 0.2757], ["Ge", 0.5, 0.0, 0.2757], ["Ge", 0.75, 0.25, 0.2757], ["Ge", 0.5, 0.5, 0.2757], ["Ge", 0.75, 0.75, 0.2757], ["Ge", 0.125, 0.375, 0.2297], ["Ge", 0.375, 0.125, 0.2297], ["Ge", 0.125, 0.875, 0.2297], ["Ge", 0.375, 0.625, 0.2297], ["Ge", 0.625, 0.375, 0.2297], ["Ge", 0.875, 0.125, 0.2297], ["Ge", 0.625, 0.875, 0.2297], ["Ge", 0.875, 0.625, 0.2297], ["Ge", 0.0, 0.25, 0.1838], ["Ge", 0.25, 0.0, 0.1838], ["Ge", 0.0, 0.75, 0.1838], ["Ge", 0.25, 0.5, 0.1838], ["Ge", 0.5, 0.25, 0.1838], ["Ge", 0.75, 0.0, 0.1838], ["Ge", 0.5, 0.75, 0.1838], ["Ge", 0.75, 0.5, 0.1838], ["Ge", 0.125, 0.125, 0.1378], ["Ge", 0.375, 0.375, 0.1378], ["Ge", 0.125, 0.625, 0.1378], ["Ge", 0.375, 0.875, 0.1378], ["Ge", 0.625, 0.125, 0.1378], ["Ge", 0.875, 0.375, 0.1378], ["Ge", 0.625, 0.625, 0.1378], ["Ge", 0.875, 0.875, 0.1378], ["Ge", 0.0034, 0.9982, 0.0918], ["Ge", 0.2529, 0.2435, 0.0901], ["Ge", 0.0041, 0.4974, 0.0922], ["Ge", 0.2526, 0.7436, 0.093], ["Ge", 0.506, 0.0002, 0.089], ["Ge", 0.7521, 0.2456, 0.0915], ["Ge", 0.4977, 0.5029, 0.0922], ["Ge", 0.7514, 0.7508, 0.0887], ["Ge", 0.1204, 0.3658, 0.046], ["Ge", 0.3777, 0.12, 0.0403], ["Ge", 0.1365, 0.8741, 0.0487], ["Ge", 0.3704, 0.6215, 0.0439], ["Ge", 0.6276, 0.3795, 0.0487], ["Ge", 0.8752, 0.1157, 0.0446], ["Ge", 0.6321, 0.8799, 0.0394], ["Ge", 0.8895, 0.6258, 0.0444], ["Ge", 0.9834, 0.2534, 0.9992], ["Ge", 0.2801, 0.9573, 0.9983], ["Ge", 0.0055, 0.7679, 0.9999], ["Ge", 0.2499, 0.4786, 0.9991], ["Ge", 0.487, 0.2806, 0.0011], ["Ge", 0.7807, 0.9904, 0.9895], ["Ge", 0.4829, 0.7626, 0.001], ["Ge", 0.7803, 0.4756, 0.0047], ["N", 0.3783, 0.8544, 0.9714], ["O", 0.5193, 0.7678, 0.7894], ["Lu", 0.2755, 0.8056, 0.5727], ["Lu", 0.4029, 0.874, 0.8988], ["O", 0.3745, 0.3833, 0.9806], ["Zr", 0.1508, 0.596, 0.7528], ["Zr", 0.7084, 0.0328, 0.6538], ["O", 0.9124, 0.3148, 0.5922], ["O", 0.8607, 0.3491, 0.9825], ["Zr", 0.2027, 0.0541, 0.5239], ["Zr", 0.4501, 0.9347, 0.6447], ["Zr", 0.8351, 0.1168, 0.8758], ["O", 0.6604, 0.1973, 0.751], ["Lu", 0.917, 0.9023, 0.5636], ["N", 0.2709, 0.8281, 0.8519], ["Zr", 0.6172, 0.8603, 0.5608], ["Lu", 0.9155, 0.8692, 0.9121], ["O", 0.5313, 0.328, 0.6893], ["O", 0.5777, 0.0131, 0.5973], ["O", 0.4926, 0.4996, 0.8015], ["O", 0.8729, 0.4657, 0.7959], ["O", 0.3354, 0.5979, 0.7501], ["O", 0.7444, 0.8365, 0.7759], ["O", 0.1484, 0.6225, 0.8147], ["O", 0.7608, 0.9794, 0.8424], ["O", 0.3362, 0.3933, 0.4754], ["Zr", 0.4908, 0.1364, 0.8628], ["O", 0.7627, 0.7941, 0.5925], ["O", 0.5409, 0.6559, 0.6968], ["O", 0.1046, 0.4321, 0.7375], ["Lu", 0.1548, 0.6654, 0.8898], ["Zr", 0.7037, 0.3363, 0.9188], ["O", 0.3163, 0.5613, 0.878], ["O", 0.3289, 0.0174, 0.5872], ["O", 0.2455, 0.6498, 0.6183], ["O", 0.5345, 0.5102, 0.5049], ["O", 0.4168, 0.2931, 0.8574], ["Lu", 0.3851, 0.6422, 0.8217], ["Zr", 0.1172, 0.9215, 0.8265], ["O", 0.0134, 0.791, 0.8579], ["O", 0.0741, 0.8208, 0.5852], ["O", 0.584, 0.2634, 0.5739], ["O", 0.1161, 0.1351, 0.5754], ["O", 0.4052, 0.8642, 0.7104], ["O", 0.3533, 0.4787, 0.6712], ["O", 0.0054, 0.0261, 0.8832], ["Zr", 0.1696, 0.1114, 0.9082], ["O", 0.3538, 0.1492, 0.5135], ["O", 0.7351, 0.6407, 0.8349], ["O", 0.5238, 0.72, 0.8733], ["N", 0.355, 0.3133, 0.7517], ["O", 0.147, 0.205, 0.4873], ["Zr", 0.4672, 0.4633, 0.7367], ["O", 0.0789, 0.3424, 0.8323], ["O", 0.1425, 0.6328, 0.4768], ["O", 0.622, 0.1474, 0.4824], ["O", 0.0149, 0.0208, 0.514], ["Lu", 0.355, 0.404, 0.9078], ["Zr", 0.9083, 0.8419, 0.7322], ["O", 0.9711, 0.6722, 0.7539], ["N", 0.8466, 0.872, 0.4949], ["O", 0.1162, 0.2066, 0.764], ["O", 0.6231, 0.4597, 0.8837], ["O", 0.8629, 0.2985, 0.8929], ["O", 0.9733, 0.9298, 0.7807], ["O", 0.7336, 0.5074, 0.951], ["Zr", 0.6047, 0.8093, 0.7303], ["O", 0.2774, 0.8581, 0.6454], ["N", 0.4833, 0.7814, 0.5924], ["O", 0.2219, 0.922, 0.7694], ["O", 0.616, 0.8667, 0.6648], ["O", 0.0415, 0.4465, 0.5012], ["Zr", 0.4687, 0.1315, 0.5601], ["Zr", 0.9709, 0.31, 0.7831], ["Zr", 0.2229, 0.4705, 0.624], ["O", 0.8021, 0.9861, 0.7078], ["O", 0.53, 0.0758, 0.6725], ["Lu", 0.3574, 0.6801, 0.6803], ["O", 0.5584, 0.6791, 0.9612], ["Zr", 0.4878, 0.606, 0.5562], ["O", 0.7498, 0.7807, 0.8984], ["O", 0.5698, 0.9807, 0.7561], ["O", 0.3669, 0.0698, 0.9031], ["N", 0.2402, 0.8836, 0.5055], ["Lu", 0.0221, 0.2872, 0.5372], ["O", 0.0598, 0.5387, 0.6455], ["O", 0.0357, 0.8791, 0.6871], ["O", 0.888, 0.3403, 0.7182], ["O", 0.05, 0.2238, 0.9488], ["O", 0.1897, 0.4958, 0.9468], ["O", 0.6367, 0.7389, 0.5111], ["O", 0.5884, 0.5409, 0.6053], ["Lu", 0.0858, 0.7253, 0.6437], ["O", 0.1499, 0.3083, 0.6532], ["O", 0.1894, 0.0814, 0.8427], ["Lu", 0.4043, 0.925, 0.7923], ["Zr", 0.6615, 0.8224, 0.8366], ["O", 0.7355, 0.2116, 0.6512], ["Lu", 0.6839, 0.6673, 0.6439], ["O", 0.1824, 0.0015, 0.9571], ["Lu", 0.2343, 0.4994, 0.5213], ["O", 0.7746, 0.7246, 0.7046], ["O", 0.5589, 0.2691, 0.9504], ["Lu", 0.4807, 0.1561, 0.7335], ["N", 0.256, 0.0976, 0.6878], ["Lu", 0.7651, 0.2146, 0.5785], ["Lu", 0.9364, 0.63, 0.8275], ["O", 0.3725, 0.24, 0.607], ["Lu", 0.2548, 0.2469, 0.8184], ["O", 0.8137, 0.0367, 0.5975], ["Lu", 0.8303, 0.5493, 0.7285], ["O", 0.8843, 0.8639, 0.9845], ["O", 0.5202, 0.9755, 0.5174], ["O", 0.8002, 0.5064, 0.6619], ["O", 0.6604, 0.2018, 0.8737], ["O", 0.5247, 0.9486, 0.852], ["Zr", 0.2098, 0.9248, 0.7048], ["O", 0.215, 0.2819, 0.8952], ["O", 0.0031, 0.5529, 0.8839], ["Zr", 0.7053, 0.3165, 0.7077], ["N", 0.797, 0.0423, 0.9352], ["O", 0.155, 0.3963, 0.5704], ["Zr", 0.649, 0.6363, 0.9091], ["Zr", 0.2078, 0.2813, 0.7183], ["Lu", 0.041, 0.3779, 0.8988], ["Lu", 0.4989, 0.3784, 0.6219], ["O", 0.4134, 0.1135, 0.8024], ["O", 0.1837, 0.7179, 0.7053], ["O", 0.3725, 0.4768, 0.5789], ["Lu", 0.9494, 0.391, 0.6515], ["N", 0.6614, 0.4644, 0.7429], ["O", 0.8278, 0.253, 0.5114], ["O", 0.8682, 0.1816, 0.8075], ["Zr", 0.2304, 0.1563, 0.6245], ["Lu", 0.6739, 0.4716, 0.8141], ["O", 0.052, 0.752, 0.9458], ["O", 0.3289, 0.6602, 0.531], ["Lu", 0.7577, 0.0444, 0.7748]]}, "definitions": "The barrier for holes is the channel's valence edge less the insulator's, and that for electrons is the insulator's conduction edge less the channel's. By our own rule, the glass's valence edge passes over one filled level for every 20 anions, which in oxides usually puts it 0.2 to 0.7 eV under the highest, and with nitrogen can put it further. Its conduction edge passes over up to as many empty levels that are spread over fewer than ten atoms.", "run_times": ["r²SCAN and HSE06 on the channel's crystal in our DFT code (8 atoms): 44 s on 16 vCPUs (Intel Xeon).", "melt, quench and vibrations of the glass with PET-MAD, 6 runs (101 atoms): 2,057 to 2,162 s each on 4 vCPUs (AMD EPYC).", "r²SCAN relaxation of the glass in our DFT code, 6 runs (101 atoms): 250 to 1,208 s each on 16 vCPUs (AMD EPYC, Intel Xeon).", "levels of the glass in our DFT code, once with HSE06 and twice with dielectric-dependent PBE0, 6 runs (101 atoms): 399 to 893 s each on 16 vCPUs (AMD EPYC, Intel Xeon).", "melt and quench of the insulator on the channel with PET-MAD, 10 runs (226 atoms): 784 to 1,295 s each on 16 vCPUs (AMD EPYC, Intel Xeon).", "r²SCAN relaxation of the stack in our DFT code, 10 runs (226 atoms): 299 to 647 s each on 16 vCPUs (AMD EPYC)."]}